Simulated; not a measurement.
{"formula": "Ti4Au3Sn2", "space_group": "C2/m", "property": "magnetic ground state among collinear orders", "method": {"name": "r²SCAN", "program": "dft", "known_error": "On metals with no moment on V to Ni or in an f shell in our tests, it told rightly whether a magnet has a net moment or is an antiferromagnet in 4 of 7, gave moments to 7 of 18 that have no magnetic order, and made weak magnets' moments several times too large. Its competing phases and elements may have used any of our builds. Put on one zero, their energies agreed within 0.13 meV per atom in nine of ten, but about one magnetic run in fifty ended in another state."}, "notes": ["The moments are spins alone, and a site's is that within a sphere whose radius is about 0.4 of its atom's shortest bond.", "A label such as Ti1 counts that element's sites, in the structure's order.", "The values with spin–orbit coupling rest on a further run, with no atom moved and the spins started along c. All the others leave it out.", "r²SCAN can give a metal moments that are too large, or that the real one lacks, and can choose the wrong order."], "caution": "Some of these results are doubtful; see the notes after them.", "structure": {"cell": {"a": 9.275, "b": 4.095, "c": 9.024, "beta": 109.33}, "sites": [["Ti", "4i", 0.0059, 0, 0.3389], ["Ti", "4i", 0.3349, 0, 0.112], ["Au", "2a", 0, 0, 0], ["Au", "4i", 0.3377, 0, 0.4336], ["Sn", "4i", 0.334, 0, 0.7794]], "relaxed_in": "r²SCAN", "starting_structure": "a calculated one from the Alexandria database"}, "values": {"magnetic_order": "antiferromagnetic", "kind_of_order_is_decided_in_this_method": true, "net_moment_μB_per_formula_unit": 0.0, "site_moments_μB": {"Ti1": [1.03, -1.03], "Ti2": [1.02, -1.02], "Au2": [0.04, -0.04]}, "with_spin_orbit": {"sizes_of_spin_moments_μB": {"Ti": 1.02}}, "without_it_on_the_same_k_points": {"sizes_of_spin_moments_μB": {"Ti": 1.03}}, "list_of_orders": [{"order": "the ground state's order (spins opposed in none of the Ti2–Ti2 pairs at 2.93 Å, none of the Ti1–Ti1 pairs at 2.93 Å, none of the Ti1–Ti2 pairs at 4.18 Å and all at 4.21 Å)", "energy_meV_per_magnetic_atom": -35}, {"order": "spins opposed in 1/4 of the Ti2–Ti2 pairs at 2.93 Å, none of the Ti1–Ti1 pairs at 2.93 Å, half of the Ti1–Ti2 pairs at 4.18 Å and half at 4.21 Å", "energy_meV_per_magnetic_atom": -8.4}, {"order": "spins opposed in none of the Ti2–Ti2 pairs at 2.93 Å, all of the Ti1–Ti1 pairs at 2.93 Å, none of the Ti1–Ti2 pairs at 4.18 Å and all at 4.21 Å", "energy_meV_per_magnetic_atom": -0.2}, {"order": "parallel spins", "energy_meV_per_magnetic_atom": 0}, {"order": "spins opposed in all of the Ti2–Ti2 pairs at 2.93 Å, none of the Ti1–Ti1 pairs at 2.93 Å, all of the Ti1–Ti2 pairs at 4.18 Å and all at 4.21 Å", "energy_meV_per_magnetic_atom": 2.2}]}, "ground_state": {"method": "r²SCAN", "program": "dft", "energy_above_hull_meV_per_atom": 48}, "notes_on_the_results": {"notes": ["By their coarse meshes of k-points, the list's energies can be several meV off.", "Spins are parallel out to 4.10 Å, and opposed in all of the Ti2–Ti2 pairs at 4.19 Å and in all of the Ti1–Ti2 pairs at 4.20 Å.", "This is the lowest state found from 28 collinear starts. The list's distances and energies, per Ti, are from rougher runs with fewer k-points, on the structure relaxed from parallel spins. With the two compared states relaxed and with the full k-points, this state lies 38 meV per Ti below parallel spins. The list leaves out further states, from +0.6 up."]}}